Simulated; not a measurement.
{"formula": "La3Pt4Ge4", "space_group": "Immm", "property": "orbital make-up of the electronic states", "method": {"name": "r²SCAN, with Löwdin's projections of the states", "program": "our DFT code", "known_error": "In our tests on 61 crystals, our DFT code and VASP agreed within 0.05 eV on a centre and 1 point on a share nine times in ten, but another choice of orbitals often changes a share by 10 to 60% of itself, and typically moves a centre by 0.1 eV, or by 0.3 for an early metal's d and 0.7 for a metal's p."}, "notes": ["Our DFT code projects the states on free atoms' orbitals, made orthogonal by Löwdin's method, and our own script averages over energy, so counts and shares are approximate.", "A shell's centre is the mean energy of the middle 80% of its filled states, over all its element's atoms, and its marks are the means around their 10% and 90% points. Its count includes its share of the bonds, so a formally empty shell has one too.", "Energies are from the Fermi level, and states are counted down to −12 eV, or −17 for La 5d, Ge 4s and Ge 4p. A shell may have gaps between its marks, so its centre is a mean and needn't be a level. Weight in a distant band can pull a mark far out, and the centre too.", "Densities of states are of both spins, and are converged to about 5%, except beside narrow peaks and in dips. Those at the Fermi level are averaged over about 0.1 eV, so beside a steep edge they take in its tail.", "The rest of the states lies in shells that aren't named, such as most elements' outer s, or in no orbital, as between the atoms. Most metals' empty p shells aren't projected on, so their neighbours' counts and shares take in part of that weight.", "The d shell of La is wide enough to take in part of the neighbours' states, so its weight in the filled states and at the Fermi level can be too high.", "The f shell of La is empty in the free atom, so its count is mixed in from other states, and its weight in the filled states and at the Fermi level depends much on the projection.", "These states are calculated without spin–orbit coupling, which would split Pt 5d."], "structure": {"cell": {"a": 4.301, "b": 4.371, "c": 25.036}, "sites": [["La", "2a", 0, 0, 0], ["La", "4j", 0.5, 0, 0.3525], ["Pt", "4i", 0, 0, 0.247], ["Pt", "4j", 0.5, 0, 0.0972], ["Ge", "4i", 0, 0, 0.4496], ["Ge", "4j", 0.5, 0, 0.1963]], "relaxed_in": "r²SCAN", "starting_structure": "a calculated one from the Open Quantum Materials Database"}, "values": {"filled_shells": {"La 5d": {"electrons_per_atom": 2.0, "centre_eV": -2.65, "lower_mark_eV": -7.6, "upper_mark_eV": -0.3}, "La 4f": {"electrons_per_atom": 0.2, "centre_eV": -1.99, "lower_mark_eV": -5.1, "upper_mark_eV": -0.2}, "Pt 5d": {"electrons_per_atom": 9.0, "centre_eV": -3.64, "lower_mark_eV": -5.3, "upper_mark_eV": -1.9}, "Ge 4s": {"electrons_per_atom": 1.4, "centre_eV": -9.04, "lower_mark_eV": -10.4, "upper_mark_eV": -3.3}, "Ge 4p": {"electrons_per_atom": 2.9, "centre_eV": -3.25, "lower_mark_eV": -6.0, "upper_mark_eV": -0.5}}, "states_at_the_fermi_level_per_eV_per_atom": 0.6, "mean_states_per_eV_per_atom_in_ranges_from_the_fermi_level": {"−1.5 to 0 eV": 0.56, "−0.3 to 0 eV": 0.69, "0 to 0.3 eV": 0.58, "0 to 1.5 eV": 0.45}, "shares_at_the_fermi_level_percent": {"La 5d": 35, "Ge 4p": 28, "Pt 5d": 22, "La 4f": 4, "Ge 4s": 2, "the rest": 9}, "states_at_the_fermi_level_per_eV_per_atom_of_its_element": {"La 5d": 0.77, "La 4f": 0.088, "Pt 5d": 0.37, "Ge 4s": 0.033, "Ge 4p": 0.46}}, "ground_state": {"method": "r²SCAN", "program": "our DFT code", "energy_above_hull_meV_per_atom": 28, "magnetic_order": "none"}, "notes_on_the_results": {"notes": ["Within 1.5 eV of the Fermi level the density of states, per eV and atom and averaged over about 0.1 eV, is highest (0.72) at −0.15 eV. It stays above half of that from −1.98 to +1.08 eV, which reaches beyond those 1.5 eV. Within 1.5 eV of the Fermi level it is lowest (0.31) at +1.25 eV."]}, "run_times": {"this_property": ["Our DFT code, r²SCAN single point with density of states (11 atoms, 9×9×9 k-mesh, 16×16×16 k-mesh for the density of states): 80 s on 16 vCPUs (AMD EPYC)."]}}